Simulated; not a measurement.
{"formula": "Sb2AsS2", "space_group": "C2/m", "property": "vacancy", "of": {"defect": "Sb vacancy", "site": ["Sb", "4i", 0.0499, 0, 0.3301], "ends_as": "S on Sb's site beside a vacancy of S", "charge": 0}, "method": {"name": "r²SCAN+rVV10 supercell, relaxed in a fixed cell", "program": "dft", "known_error": "In 25 pure metals the vacancy's energy was 0.3 eV from the measured one on average and up to 1.1 eV off, and five vacancies other than O's in compounds with a gap were 0.2 to 1.1 eV too low; no alloy or metallic compound was checked, and of magnetic compounds only two oxides, whose O vacancies were 0.3 and 0.9 eV too high."}, "notes": ["It is in a supercell of 60 atoms that repeats every 10.9 Å.", "In the compound the chemical potential of Sb is at most its element's, and wherever it is lower, the vacancy costs less by as much.", "This functional tends to spread electrons that may really be localised, with a distortion and a deep level, and no starting structure was made to localise a single one.", "Only the neutral defect was calculated, though in a crystal with a gap a charged one may cost less.", "An element's sites are numbered in the order in which the structure lists them.", "The values leave out spin–orbit coupling."], "caution": "Some of these results are doubtful; see the notes after them.", "values": {"formation_energy_with_its_atom_put_in_its_element_eV": 1.57, "the_same_with_no_atom_moved_eV": 2.64, "element_as": "rhombohedral Sb (space group R-3m)", "change_of_net_moment_muB": null}, "structure": {"cell": {"a": 10.886, "b": 3.95, "c": 12.748, "beta": 116.45}, "sites": [["Sb", "4i", 0.0499, 0, 0.3301], ["Sb", "4i", 0.1909, 0, 0.1011], ["As", "4i", 0.3949, 0, 0.5117], ["S", "4i", 0.2037, 0, 0.737], ["S", "4i", 0.3996, 0, 0.0748]], "relaxed_in": "r²SCAN+rVV10", "starting_structure": "a measured one from the Crystallography Open Database"}, "ground_state": {"method": "r²SCAN+rVV10", "program": "dft", "energy_above_hull_meV_per_atom": 0, "magnetic_order": "none"}, "notes_on_the_results": {"notes": ["Of the sites that DFT relaxed, the cheapest is Sb1. In the unrelaxed cell, electrons or holes crowd the bands, for which our own rough estimate has taken 0.29 eV off. Without such corrections, relaxing gains 1.31 eV.", "Relaxing moves the nearest atoms: 1 S by 1.95 Å inwards; 2 As by 0.24 Å inwards. One S atom moves into the empty site and leaves its own, so the defect is an antisite beside a vacancy of S. The distances that shorten by 0.4 Å or more, to under 3.6 Å, are 2 As–S from 3.85 to 2.31 Å and 1 As–As from 3.95 to 3.52 Å.", "It has no moment in this cell, where both spins share an odd number of electrons equally, though a lone vacancy would have at least one unpaired. The crystal's gap in r²SCAN+rVV10 is 0.35 eV, and the vacancy leaves 1.0 electrons in the conduction band or near it. Electrons or holes crowd the band of so small a cell, and an estimate of that, 0.09 eV, has been taken off the energy. Even so, the vacancy's energy can lie 0.5 eV from a lone one's.", "A learned potential (PET-OMat) gave DFT its first guesses. It also pushed the atoms around this vacancy to look for other minima, and the lowest that it reached in that way led DFT to the form that counts. Such a search can miss a still lower one. Six further starting structures for DFT had a new bond between two of the vacancy's anions. Those gave no clearly lower form. Also relaxed: Sb2 from its first guess, 0.05 eV higher (its largest move is Sb's 0.26 Å); Sb1 from a starting structure with bonded anions, 0.28 eV higher (its largest move is S's 1.26 Å and its shortest new contact is As–S at 2.26 Å); Sb2 from a pushed guess, 0.36 eV higher (its largest move is S's 1.15 Å and its shortest new contact is S–S at 2.07 Å); Sb2 from a starting structure with bonded anions, 0.42 eV higher; Sb1 from its first guess, 0.61 eV higher; Sb2 from a starting structure with bonded anions, 1.05 eV higher; Sb2 from a starting structure with bonded anions, 1.15 eV higher.", "The remaining notes are on the crystal's structure and ground state.", "In r²SCAN+rVV10, a gap as narrow as this crystal's is often half the real one, or less."]}, "run_times": {"this_property": ["The learned potential PET-OMat, relaxations of a supercell with a vacancy (59 atoms, 2 defect positions): 49 s on 16 vCPUs (AMD EPYC).", "r²SCAN+rVV10 relaxation in a fixed cell, 14 runs (6 k-points): from 43 s (60 atoms, 6 steps) to 2.1 min (59 atoms, spin-polarised, 9 steps) on 16 vCPUs, summing to 16 min.", "r²SCAN+rVV10 single point, 25 runs: from 19 s (10 atoms, 216 k-points) to 74 s (59 atoms, 36 k-points) on 16 vCPUs (AMD EPYC), summing to 20 min.", "r²SCAN+rVV10 single point (10 atoms, 36 k-points): 7 s on 4 vCPUs (AMD EPYC).", "Together these used 9.8 vCPU-hours.", "Its runs, timed or not, include those on the perfect crystal, but not any shared ones behind its element's energy."]}}